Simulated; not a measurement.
{"what": "The least recoil energy that knocks N off a surface, as in sputtering and in the ion step of plasma atomic layer etching", "surface": "bare GaN(10-10)", "kick": "It's given to the N atom, along the outward normal.", "series": "Other records change the material, its ending, the modifier, its coverage, the kicked atoms or the angle.", "method": "Born–Oppenheimer molecular dynamics in plane-wave PAW DFT, with r²SCAN in VASP, a cutoff of 400 eV and no dipole correction. It has Γ alone, Gaussian smearing of 0.08 eV, whose free energy it follows, and the PAW files Ga_d and N.", "search": "The kicked atoms are given one common velocity, and the rest start still, at 0 K. Velocity Verlet moves them on VASP's forces, with no thermostat and a time step that keeps each move under about 0.1 Å. As bonds stretch, the electrons are solved again from spin-polarised starts, and a lower state is taken. A trial near the threshold then goes back to about where that state became the lower. The energy that it still gains is added to the outward motion of the kicked atoms and their ligands. A trial ends once the leading atom has turned back, or has come clear, with whatever it carries, by 2.5 Å more than the covalent radii's sum and at least 4 Å, or by 0.8 Å less once it's over the whole slab and pulled by under 0.2 eV/Å. One that does neither in 1.6 ps or 700 steps, or that nears the slab's next image, counts as not leaving. One that is clear counts as leaving if it has energy to spare. That is its kinetic energy along the normal, less the binding that remains and the numerical drift of the total energy, of which a hot molecule, or one with atoms that weren't kicked, is charged only its rise's share. The binding comes from the slab and the fragment calculated apart, each neutral and as it stands. Kicks are tried until one that takes it off and one that doesn't lie within 6%. That assumes that a stronger kick never does less, which can fail where the atom runs into others or can take them with it. Where that seemed likely, a weaker kick was tried too.", "limits": "This is one site and one direction, and counts only the first flight. What leaves is taken to be neutral, and the electrons stay in their lowest state that was found. Their total spin is free to change, which a real flight may be too quick for, and would then cost more. There are no vibrations, which would spread the threshold, and no spin–orbit coupling, which would lower it for a heavy open-shell atom. It isn't the ion energy at which sputtering begins, since an ion passes on only part of its energy, and that has to be turned outwards.", "check_against_measurements": "Three thresholds in r²SCAN were checked against electron-beam damage. A threshold's largest part is the energy to free an atom, which was checked by 24 elements' cohesive energies, without zero-point or spin–orbit terms. In r²SCAN those are a mean of 0.36 eV (6%) off, and the differences between elements 0.51 eV (25%), of which 94% have the right sign. The three thresholds meet the marks that were set beforehand, and those differences miss theirs, of 20%. Neither check has a surface of this sort, so it's unchecked.", "slab": "Ga₄₈N₄₈, over 99 Å². The slab was cut from the bulk crystal, with 4 bilayers and a bare, relaxed back. The lowest 2 are held. Its lattice is r²SCAN+rVV10's, from our DFT code. Its free atoms were relaxed in r²SCAN in VASP, to a largest force of 0.04 eV/Å.", "threshold_in_r²SCAN": {"eV": 7.96, "between_eV": [7.794, 8.135], "found": "as the middle of those two kicks, to within 2.1%", "the_N_leaves_just_above_it_as": "N", "ratio_to_the_frozen_removal_energy": 1.16, "note": "After a kick of 7.794 eV, N turns back, with any bonds to the slab stretched far or broken. It then still has 0.5 eV of sideways motion, and wasn't followed further, so it might bounce off, and a kick under this threshold remove it in the end."}, "the_kicked_atoms": {"about": "In r²SCAN, before the kick. Bonds are judged by distance, up to 1.25 times the covalent radii's sum, but none is counted between a compound's cations, and only one for an H on a non-metal. Bader's charges scatter by about 0.1 e between like atoms.", "kicked_mass_Da": 14.0, "depth_of_the_N_under_the_highest_atom_Å": 0.0, "bonds_to_the_rest_Å": {"N–Ga": [1.81, 1.89, 1.89]}, "Bader_charges_e": {"the_kicked_N": -1.52, "mean_of_the_atoms_that_hold_it": {"Ga": 1.58}}, "the_slab's_gap_on_these_k_points_eV": 1.92}, "frozen_removal_energy": {"about": "The energy to take the kicked atoms far away with every atom frozen, theirs and the slab's, as single points on the r²SCAN structure. The slab and the free atoms are each neutral, and each the lowest that a few starting spins led to. The other methods start from r²SCAN's electronic states, and only rVV10 has long-range dispersion. Nothing relaxes, so it's more than a desorption energy.", "eV": {"r²SCAN": 6.89, "r²SCAN+rVV10": 6.99, "PBEsol": 7.4, "RPBE": 6.42, "HSE06": 6.98}, "the_methods": "agree that it costs energy", "spread_eV": 0.98, "spread_%_of_r²SCAN's": 14.3, "moments_in_r²SCAN_μB": {"free N": 3, "the slab that is left": 0.9}}, "trials_in_r²SCAN": [{"kick_eV": 7.794, "outcome": "the N turned back, while still moving fast sideways", "after_fs": 120, "steps_calculated": 63, "highest_rise_Å": 3.42, "gained_by_changes_of_spin_state_eV": 0.06, "drift_of_the_total_energy_%_of_the_kick": 0.6}, {"kick_eV": 8.135, "outcome": "N leaves", "after_fs": 90, "steps_calculated": 56, "highest_rise_Å": 4.09, "kinetic_energy_along_the_normal_eV": 0.38, "binding_that_remains_eV": 0.08, "spare_eV": 0.25, "gained_by_changes_of_spin_state_eV": 0.07, "drift_of_the_total_energy_%_of_the_kick": 0.6}, {"kick_eV": 8.285, "outcome": "N leaves", "after_fs": 79, "steps_calculated": 53, "highest_rise_Å": 4.03, "kinetic_energy_along_the_normal_eV": 0.64, "binding_that_remains_eV": 0.09, "spare_eV": 0.5, "gained_by_changes_of_spin_state_eV": 0.08, "drift_of_the_total_energy_%_of_the_kick": 0.6}, {"kick_eV": 8.806, "outcome": "N leaves", "after_fs": 63, "steps_calculated": 49, "highest_rise_Å": 3.91, "kinetic_energy_along_the_normal_eV": 1.39, "binding_that_remains_eV": 0.09, "spare_eV": 1.25, "gained_by_changes_of_spin_state_eV": 0.09, "drift_of_the_total_energy_%_of_the_kick": 0.5}, {"kick_eV": 9.95, "outcome": "N leaves", "after_fs": 49, "steps_calculated": 51, "highest_rise_Å": 3.77, "kinetic_energy_along_the_normal_eV": 2.72, "binding_that_remains_eV": 0.09, "spare_eV": 2.61, "gained_by_changes_of_spin_state_eV": 0.24, "drift_of_the_total_energy_%_of_the_kick": 0.1}], "the_slowest_flight_that_left": {"about": "In r²SCAN, after the kick of 8.135 eV. The rise, the kinetic energy and the pull are along the normal, for the centre of mass of the kicked atoms with any ligands that hung on them, less any that have broken away. Their moment is that within the PAW spheres, which hold only part of it.", "columns": ["fs", "rise_Å", "kinetic_energy_eV", "the_cell's_potential_energy_eV", "pull_back_eV_per_Å", "moment_μB"], "rows": [[5.2, 0.54, 7.0, 1.14, 4.02, 0.0], [11.2, 1.07, 4.32, 3.75, 5.65, 0.0], [17.76, 1.5, 2.62, 5.24, 1.68, 1.27], [27.1, 2.02, 1.86, 5.71, 1.28, 1.53], [37.62, 2.51, 1.31, 5.94, 0.99, 1.67], [51.27, 3.03, 0.86, 6.18, 0.74, 1.77], [68.63, 3.56, 0.54, 6.48, 0.45, 1.84], [87.64, 4.03, 0.39, 6.78, 0.2, 1.89]], "hardest_pull_eV_per_Å": 5.65, "at_a_rise_of_Å": 1.07, "as_N_comes_clear": {"angle_from_the_normal_deg": 51, "kinetic_energy_of_its_sideways_motion_eV": 0.57, "kinetic_energy_of_the_slab_eV": 0.4, "largest_move_of_an_atom_of_the_slab_Å": 0.69}}, "least_energy_of_a_particle_that_could_give_the_kick": {"about": "By the kinematics of one elastic head-on collision, from the r²SCAN threshold. They hold only for one direct hit from behind the atom, as by an electron that has crossed a thin foil, and aren't thresholds for a plasma's ions.", "an_ion_eV": {"He": 11.5, "Ne": 8.23, "Ar": 10.4, "Kr": 16.2, "Xe": 22.9}, "an_electron_keV": 48.5}, "tests_of_the_method": {"The frozen removal energy in r²SCAN on a shifted 2×2 mesh": {"eV": 7.03, "difference_eV": 0.13, "difference_%": 1.9}}, "structure": {"about": "In Å, with atoms counted from 0.", "cell": [[10.845, 0.0, 0.0], [-4.937, 9.095, 0.0], [0.0, 0.0, 23.1]], "symbols": ["Ga", "Ga", "Ga", "Ga", "Ga", "Ga", "N", "N", "N", "N", "N", "N", "Ga", "Ga", "Ga", "Ga", "Ga", "Ga", "N", "N", "N", "N", "N", "N", "Ga", "Ga", "Ga", "Ga", "Ga", "Ga", "N", "N", "N", "N", "N", "N", "Ga", "Ga", "Ga", "Ga", "Ga", "Ga", "N", "N", "N", "N", "N", "N", "Ga", "Ga", "Ga", "Ga", "Ga", "Ga", "N", "N", "N", "N", "N", "N", "Ga", "Ga", "Ga", "Ga", "Ga", "Ga", "N", "N", "N", "N", "N", "N", "Ga", "Ga", "Ga", "Ga", "Ga", "Ga", "N", "N", "N", "N", "N", "N", "Ga", "Ga", "Ga", "Ga", "Ga", "Ga", "N", "N", "N", "N", "N", "N"], "positions": [[4.111, 2.416, 2.248], [1.642, 6.964, 2.248], [6.903, 3.932, 2.249], [4.434, 8.479, 2.248], [-1.15, 5.448, 2.248], [1.319, 0.9, 2.248], [3.256, 3.991, 2.0], [0.787, 8.538, 2.0], [6.048, 5.507, 2.0], [8.517, 0.959, 2.0], [-2.005, 7.022, 2.0], [0.464, 2.475, 2.0], [4.356, 5.293, 2.797], [6.825, 0.746, 2.797], [-3.697, 6.809, 2.797], [-1.228, 2.262, 2.797], [-0.904, 8.325, 2.797], [1.564, 3.777, 2.797], [3.429, 7.002, 2.882], [5.898, 2.455, 2.882], [-4.624, 8.518, 2.882], [-2.156, 3.97, 2.882], [3.105, 0.939, 2.881], [0.637, 5.486, 2.881], [5.574, 3.052, 4.779], [3.105, 7.599, 4.779], [-2.48, 4.567, 4.779], [-0.011, 0.02, 4.779], [0.313, 6.083, 4.779], [2.781, 1.536, 4.779], [4.649, 4.754, 4.729], [7.118, 0.207, 4.729], [-3.404, 6.27, 4.729], [-0.935, 1.723, 4.729], [-0.612, 7.786, 4.729], [1.857, 3.238, 4.729], [5.746, 6.062, 5.622], [8.215, 1.515, 5.622], [-2.306, 7.578, 5.622], [0.162, 3.03, 5.622], [0.486, 9.093, 5.622], [2.955, 4.546, 5.622], [4.815, 7.778, 5.649], [7.283, 3.232, 5.65], [1.699, 0.199, 5.649], [-0.77, 4.747, 5.649], [4.491, 1.715, 5.649], [2.023, 6.262, 5.649], [6.978, 3.794, 7.518], [4.509, 8.341, 7.517], [-1.075, 5.309, 7.517], [1.394, 0.762, 7.517], [1.717, 6.825, 7.517], [4.186, 2.278, 7.517], [6.046, 5.511, 7.487], [8.515, 0.963, 7.487], [-2.007, 7.026, 7.487], [0.462, 2.479, 7.487], [0.785, 8.542, 7.487], [3.254, 3.995, 7.487], [-3.717, 6.846, 8.365], [-1.248, 2.299, 8.365], [-0.925, 8.362, 8.365], [1.544, 3.814, 8.365], [6.805, 0.783, 8.365], [4.336, 5.33, 8.365], [-4.641, 8.55, 8.419], [-2.173, 4.002, 8.419], [3.088, 0.97, 8.419], [0.619, 5.518, 8.419], [5.88, 2.486, 8.419], [3.412, 7.034, 8.419], [-2.462, 4.534, 10.362], [-4.93, 9.081, 10.362], [0.33, 6.05, 10.361], [2.799, 1.502, 10.362], [3.122, 7.566, 10.361], [5.591, 3.018, 10.362], [-3.391, 6.246, 10.268], [-0.922, 1.699, 10.268], [-0.599, 7.762, 10.268], [1.87, 3.215, 10.268], [7.131, 0.183, 10.268], [4.662, 4.73, 10.268], [-2.385, 7.723, 10.914], [0.083, 3.176, 10.914], [5.344, 0.144, 10.914], [2.875, 4.691, 10.914], [8.136, 1.66, 10.914], [5.667, 6.207, 10.914], [1.696, 0.205, 11.178], [-0.773, 4.753, 11.178], [4.488, 1.721, 11.178], [2.019, 6.268, 11.178], [7.28, 3.237, 11.178], [4.811, 7.784, 11.178]], "held_atoms": [0, 1, 2, 3, 4, 5, 6, 7, 8, 9, 10, 11, 12, 13, 14, 15, 16, 17, 18, 19, 20, 21, 22, 23, 24, 25, 26, 27, 28, 29, 30, 31, 32, 33, 34, 35, 36, 37, 38, 39, 40, 41, 42, 43, 44, 45, 46, 47], "kicked_atoms": [90], "direction_of_the_kick": [0, 0, 1], "moves_of_over_0.2_Å_by_the_end_of_the_trial_at_8.135_eV": {"Ga 84": [-0.15, 0.27, 0.61], "N 90": [0.88, -1.63, 4.09]}}, "run_times": ["r²SCAN relaxation in VASP (96 atoms): 1,349 s on 16 vCPUs (AMD EPYC).", "single point in VASP (r²SCAN), 8 runs (95 to 96 atoms): 146 to 2,093 s each on 16 vCPUs (AMD EPYC, Intel Xeon).", "single points of a free atom or molecule in VASP, in several spin states (r²SCAN) (1 atoms): 18 s on 16 vCPUs (AMD EPYC).", "a leg of a r²SCAN trajectory in VASP, 16 runs (96 atoms): 810 to 8,261 s each on 16 vCPUs (AMD EPYC, Intel Xeon).", "single points in VASP (r²SCAN, r²SCAN+rVV10, PBEsol, RPBE), 2 runs (95 to 96 atoms): 464 to 868 s each on 16 vCPUs (AMD EPYC).", "single points of a free atom or molecule in VASP, in several spin states (r²SCAN, r²SCAN+rVV10, PBEsol, RPBE) (1 atoms): 28 s on 16 vCPUs (AMD EPYC).", "r²SCAN single point in VASP, with Bader's charges by critic2 (96 atoms): 201 s on 16 vCPUs (AMD EPYC).", "single points in VASP (r²SCAN, HSE06), 2 runs (95 to 96 atoms): 1,038 to 2,193 s each on 16 vCPUs (AMD EPYC).", "single points of a free atom or molecule in VASP, in several spin states (r²SCAN, HSE06) (1 atoms): 52 s on 16 vCPUs (AMD EPYC)."]}